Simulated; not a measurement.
{"formula": "In2SbP", "space_group": "P-4m2", "property": "band gap", "method": {"name": "HSE06, without phonons or spin–orbit coupling, but for the values that name the coupling", "program": "dft"}, "notes": ["The change that spin–orbit coupling makes to the gap is from HSE06 made self-consistent with it.", "The gap with the coupling is the one to compare with measurement.", "In our tests on 16 gaps under 4 eV, HSE06 with the coupling was 0.2 eV narrower than measured on average, and it can be 1 eV narrower in an ionic crystal."], "caution": "Some of these results are doubtful; see the notes after them.", "structure": {"cell": {"a": 4.38, "c": 6.221}, "sites": [["In", "2g", 0, 0.5, 0.2748], ["Sb", "1a", 0, 0, 0], ["P", "1c", 0.5, 0.5, 0.5]], "relaxed_in": "r²SCAN+rVV10", "starting_structure": "a calculated one from the Open Quantum Materials Database"}, "values": {"band_gap_eV": 0.39, "gap_type": "direct", "valence_top_at": "Γ", "conduction_bottom_at": "Γ", "least_direct_gap_eV": 0.39, "band_gap_with_spin_orbit_eV": 0.2, "least_direct_gap_with_spin_orbit_eV": 0.2}, "ground_state": {"method": "r²SCAN+rVV10", "program": "dft", "energy_above_hull_meV_per_atom": 51, "band_gap_eV": 0.1, "band_gap_with_spin_orbit_eV": 0.0, "magnetic_order": "none"}, "notes_on_the_results": {"notes": ["In so narrow a gap the coupling may have inverted the bands, which this calculation doesn't check."], "on_the_method": {"known_error": "In our tests on 27 semiconductors to which it gave under 1 eV, HSE06 missed the measured gap by 0.2 eV on average."}}, "run_times": {"this_property": ["HSE06 single point with band energies, 4 runs (4 atoms, 108 k-points): from 14 s (bands at 2 k-points) to 27 s (bands at 3 k-points) on 16 vCPUs (AMD EPYC), summing to 87 s.", "HSE06+SOC single point with band energies, 4 runs (4 atoms, 108 k-points): from 1.9 min to 2.2 min (both of those: bands at 3 k-points) on 16 vCPUs (AMD EPYC), summing to 8.1 min.", "Together these used 2.5 vCPU-hours."]}}